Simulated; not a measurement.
{"formula": "Cs2Mg2Te3", "space_group": "C2/m", "property": "band gap", "method": {"name": "HSE06, without phonons or spin–orbit coupling, but for the values that name the coupling", "program": "dft", "known_error": "In our tests on 150 semiconductors to which it gave 1 to 4 eV, HSE06 missed the measured gap by 0.3 eV on average, and was up to about 1 eV too narrow in ionic ones."}, "notes": ["The change that spin–orbit coupling makes to the gap is from HSE06 made self-consistent with it.", "In our tests on 16 gaps under 4 eV, HSE06 with the coupling was 0.2 eV narrower than measured on average, and it can be 1 eV narrower in an ionic crystal.", "Coordinates of k are in the reciprocal axes of the conventional cell."], "values": {"band_gap_eV": 2.53, "gap_type": "indirect", "valence_top_at": "zone-boundary point k = (1, 0, −0.5)", "conduction_bottom_at": "Γ", "least_direct_gap_eV": 2.6, "least_direct_gap_at": "Γ", "band_gap_with_spin_orbit_eV": 2.44, "least_direct_gap_with_spin_orbit_eV": 2.49}, "structure": {"cell": {"a": 15.308, "b": 4.654, "c": 9.398, "beta": 123.26}, "sites": [["Cs", "4i", 0.4349, 0, 0.6495], ["Mg", "4i", 0.1951, 0, 0.0672], ["Te", "2a", 0, 0, 0], ["Te", "4i", 0.1881, 0, 0.7571]], "relaxed_in": "r²SCAN+rVV10", "starting_structure": "a calculated one from the Alexandria database"}, "ground_state": {"method": "r²SCAN+rVV10", "program": "dft", "energy_above_hull_meV_per_atom": 37, "band_gap_eV": 2.19, "band_gap_with_spin_orbit_eV": 2.11, "magnetic_order": "none"}, "run_times": {"this_property": ["HSE06 single point with band energies, 2 runs (7 atoms): 9 s (24 k-points, bands at 1 k-point) and 18 s (45 k-points, bands at 5 k-points) on 16 vCPUs (AMD EPYC).", "HSE06+SOC single point with band energies (7 atoms, 24 k-points, bands at 1 k-point): 68 s on 16 vCPUs (Intel Xeon).", "Together these used 25 vCPU-minutes."]}}